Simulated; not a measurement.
{"formula": "Rh2Au2Zn3", "space_group": "R-3m", "property": "relaxed structure and formation energy", "method": {"name": "r²SCAN", "program": "dft", "known_error": "On alloys and other crystals with few anions or none in our tests, it missed measured formation enthalpies by 0.05 eV per atom and volumes by 1.5% on average. Its competing phases and elements may have used any of our builds. Put on one zero, their energies agreed within 0.13 meV per atom in nine of ten, but about one magnetic run in fifty ended in another state."}, "notes": ["A learned potential took the relaxation's first steps, and DFT finished it. No distortion of lower symmetry was looked for, except any that an order of spins or orbitals brings, so the crystal may be unstable against one.", "The values with spin–orbit coupling rest on a further run, with no atom moved. All the others leave it out.", "The hull is built from a list of measured and predicted phases of these elements, in the same method. Most of those were relaxed by a learned potential and then loosely by DFT, which in a few left the potential's cell as it was.", "In our tests the cohesive energies of 22 transition metals missed by 0.4 eV per atom on average, and a compound carries its elements' errors in proportion.", "The states at the Fermi level are averaged over about 0.1 eV.", "A label such as Zn1 counts that element's sites, in the structure's order.", "The formation energy is relative to fcc Rh, fcc Au and hcp Zn.", "Our list of phases has no other structure of this formula, so none was compared."], "structure": {"cell": {"a": 4.222, "c": 20.684}, "sites": [["Rh", "6c", 0, 0, 0.3786], ["Au", "6c", 0, 0, 0.1287], ["Zn", "3a", 0, 0, 0], ["Zn", "6c", 0, 0, 0.2552]], "relaxed_in": "r²SCAN", "before_relaxation": {"source": "a calculated one from the Alexandria database", "space_group": "R-3m", "cell": {"a": 4.268, "c": 21.062}, "sites": [["Rh", "6c", 0, 0, 0.3787], ["Au", "6c", 0, 0, 0.1289], ["Zn", "3a", 0, 0, 0], ["Zn", "6c", 0, 0, 0.2552]]}}, "values": {"formation_energy_eV_per_atom": -0.278, "energy_above_hull_meV_per_atom": 96, "cohesive_energy_eV_per_atom": 3.44, "band_gap_eV": 0.0, "states_at_fermi_level_per_eV_per_atom": 0.23, "unenhanced_sommerfeld_coefficient_mJ_per_K2_per_mol_of_atoms": 0.55, "density_g_per_cm3": 12.42, "volume_Å3_per_atom": 15.21, "magnetic_order": "none", "formation_energy_with_spin_orbit_eV_per_atom": -0.283, "band_gap_with_spin_orbit_eV": 0.0, "states_at_fermi_level_with_spin_orbit_per_eV_per_atom": 0.24, "dimensions_of_bonding": 3, "is_polar": false, "nearest_neighbours_Å": {"Rh–Zn": 2.53, "Au–Zn": 2.62}, "neighbours": {"Rh": "7 Zn (3 at 2.53, 1 at 2.55 and 3 at 2.61 Å), 3 Au at 2.99 Å and 3 Rh at 3.07 Å", "Au": "5 Zn (1 at 2.62, 3 at 2.65 and 1 at 2.66 Å), 3 Au at 2.90 Å and 3 Rh at 2.99 Å", "Zn1": "6 Rh at 2.61 Å, 2 Au at 2.66 Å and 6 Zn at 2.93 Å", "Zn2": "4 Rh (3 at 2.53 and 1 at 2.55 Å), 4 Au (1 at 2.62 and 3 at 2.65 Å) and 3 Zn at 2.93 Å"}, "lowest_mixture_of_other_formulas": [{"formula": "Rh2AuZn3", "space_group": "Cmmm", "share_of_atoms": 0.857, "formation_energy_eV_per_atom": -0.436, "structure_is_by_analogy": true}, {"formula": "Au", "share_of_atoms": 0.143}], "energy_above_that_mixture_meV_per_atom": 96}, "notes_on_the_results": {"notes": ["No lower state came from starting with parallel spins."]}, "run_times": {"relaxation_and_ground_state": ["The learned potential PET-MAD, first guess at the structure, which DFT may not use (7 atoms): 12 s on 4 vCPUs (Intel Xeon).", "r²SCAN single point, 5 runs (7 atoms): from 7 s (338 k-points, light settings) to 18 s (338 k-points, spin-polarised, light settings) on 4 vCPUs (Intel Xeon), summing to 59 s.", "r²SCAN relaxation (7 atoms, 392 k-points, 5 steps): 17 s on 4 vCPUs (Intel Xeon).", "r²SCAN single point with band energies (7 atoms, 500 k-points, bands at 213 k-points): 18 s on 4 vCPUs (Intel Xeon).", "r²SCAN single point with density of states (7 atoms, 196 k-points, 1,568-point k-mesh for the density of states): 12 s on 4 vCPUs (Intel Xeon).", "r²SCAN+SOC single point with density of states (7 atoms, 196 k-points, 1,568-point k-mesh for the density of states): 13 s on 16 vCPUs (AMD EPYC).", "Together these used 11 vCPU-minutes."]}}